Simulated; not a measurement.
{"formula": "CaLuO(BO3)", "space_group": "Pnma", "property": "spin–orbit splittings at the band edges", "method": {"name": "r²SCAN with spin–orbit coupling", "program": "dft", "known_error": "In our tests on 11 semiconductors with no atom heavier than tellurium, r²SCAN's split-off energies were typically 5% under the measured ones (in Carrier and Wei, arXiv:cond-mat/0403409), while its gaps are usually too narrow, and its spin splittings have had only one test against measurement (Sakano et al., arXiv:1205.3005)."}, "notes": ["The bands, and so the gap, were made self-consistent with spin–orbit coupling, with no atom moved.", "The crystal has an inversion, which with time reversal keeps every level twofold, so no band's spins are split.", "r²SCAN puts lutetium's filled 4f level too high, so it may form the valence top here or mix into it, where a real crystal's doesn't.", "The remaining notes are on the crystal's structure and ground state.", "The gap in r²SCAN is typically 20 to 30% too narrow, by our tests."], "structure": {"cell": {"a": 10.396, "b": 3.51, "c": 9.467}, "sites": [["Ca", "4c", 0.0851, 0.25, 0.1636], ["Lu", "4c", 0.1093, 0.25, 0.5872], ["B", "4c", 0.2016, 0.25, 0.8676], ["O", "4c", 0.0082, 0.25, 0.3839], ["O", "4c", 0.0684, 0.25, 0.8573], ["O", "4c", 0.2587, 0.25, 0.9987], ["O", "4c", 0.2728, 0.25, 0.7442]], "relaxed_in": "r²SCAN", "starting_structure": "a guess, made by putting other elements into another crystal's structure, and relaxing or resizing it with learned potentials"}, "values": {"r²SCAN_gap_without_the_coupling_eV": 4.85, "r²SCAN_gap_with_the_coupling_eV": 4.66, "valence_top_at": "Γ", "conduction_bottom_at": "Γ", "valence_spin_splitting_meV": 0, "valence_spin_splitting_coefficient_α_eV_Å": 0, "conduction_spin_splitting_meV": 0, "conduction_spin_splitting_coefficient_α_eV_Å": 0}, "ground_state": {"method": "r²SCAN", "program": "dft", "energy_above_hull_meV_per_atom": 0, "magnetic_order": "none"}, "notes_on_the_results": {"notes": ["Without the coupling, neither edge is a threefold level that lies clear of the other bands, so no split-off energy is given."]}, "run_times": {"this_property": ["r²SCAN+SOC single point with band energies (28 atoms, 32 k-points, with a search for the band edges over many further k-points): 59 s on 16 vCPUs (Intel Xeon)."]}}